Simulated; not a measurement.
{"formula": "SrCa2InO", "space_group": "P4/mmm", "property": "relaxed structure and formation energy", "method": {"name": "r²SCAN+rVV10", "program": "dft"}, "notes": ["A learned potential took the relaxation's first steps, and DFT finished it. No distortion of lower symmetry was looked for, except any that an order of spins or orbitals brings, so the crystal may be unstable against one.", "The hull is built from a list of measured and predicted phases of these elements, in the same method. Most of those were relaxed by a learned potential and then loosely by DFT, which in a few left the potential's cell as it was.", "The states at the Fermi level are averaged over about 0.1 eV.", "Our list of phases has no other structure of this formula, so none was compared."], "caution": "Some of these results are doubtful; see the notes after them.", "structure": {"cell": {"a": 4.834, "c": 5.219}, "sites": [["Sr", "1a", 0, 0, 0], ["Ca", "2e", 0, 0.5, 0.5], ["In", "1c", 0.5, 0.5, 0], ["O", "1b", 0, 0, 0.5]], "relaxed_in": "r²SCAN+rVV10", "before_relaxation": {"source": "a calculated one from the Alexandria database", "space_group": "P4/mmm", "cell": {"a": 4.905, "c": 5.254}, "sites": [["Sr", "1a", 0, 0, 0], ["Ca", "2e", 0, 0.5, 0.5], ["In", "1c", 0.5, 0.5, 0], ["O", "1b", 0, 0, 0.5]]}}, "values": {"formation_energy_eV_per_atom": -1.551, "energy_above_hull_meV_per_atom": 36, "cohesive_energy_eV_per_atom": 3.93, "band_gap_eV": 0.0, "states_at_fermi_level_per_eV_per_atom": 0.5, "unenhanced_sommerfeld_coefficient_mJ_per_K2_per_mol_of_atoms": 1.18, "density_g_per_cm3": 4.07, "volume_Å3_per_atom": 24.39, "magnetic_order": "antiferromagnetic", "kind_of_order_is_decided_in_this_method": false, "net_moment_μB_per_formula_unit": 0.0, "dimensions_of_bonding": 3, "is_polar": false, "nearest_neighbours_Å": {"Ca–O": 2.42, "Sr–O": 2.61, "Sr–In": 3.42}, "neighbours": {"Sr": "2 O at 2.61 Å (180° apart) and 4 In at 3.42 Å", "Ca": "2 O at 2.42 Å (180° apart), 4 Ca at 3.42 Å, 4 Sr at 3.56 Å and 4 In at 3.56 Å", "In": "4 Sr at 3.42 Å and 8 Ca at 3.56 Å [cuboctahedron]", "O": "4 Ca at 2.42 Å and 2 Sr at 2.61 Å [OCa₄Sr₂ octahedron]"}, "lowest_mixture_of_other_formulas": [{"formula": "Ca7In3O2", "space_group": "Cmmm", "share_of_atoms": 0.48, "formation_energy_eV_per_atom": -1.438, "structure_is_by_analogy": true}, {"formula": "Sr28In11", "space_group": "Imm2", "share_of_atoms": 0.271, "formation_energy_eV_per_atom": -0.388, "structure_is_from": "the Materials Project"}, {"formula": "CaO", "space_group": "Fm-3m", "share_of_atoms": 0.24, "formation_energy_eV_per_atom": -3.28, "structure_is_from": "the Materials Project"}, {"formula": "Sr3In2", "space_group": "C2/c", "share_of_atoms": 0.009, "formation_energy_eV_per_atom": -0.484, "structure_is_by_analogy": true}], "energy_above_that_mixture_meV_per_atom": 36}, "notes_on_the_results": {"notes": ["The formation energy is relative to fcc Sr (ferromagnetic in r²SCAN+rVV10, unlike the real metal; the moments lower that metal by about 8 meV per Sr atom), fcc Ca, fcc In and O₂ molecules.", "The magnetic order is undecided, since the lowest states are too close to rank with confidence. Only some starts reach its moments, and DFT often gives such a metal moments that the real one lacks, so this one's may not be real."], "on_the_method": {"known_error": "On compounds with a large volume per atom in our tests, it missed measured formation enthalpies by 0.06 eV per atom and volumes by 1.7% on average. Its competing phases and elements may have used any of our builds. Put on one zero, their energies agreed within 0.13 meV per atom in nine of ten, but about one magnetic run in fifty ended in another state."}}, "run_times": {"relaxation_and_ground_state": ["The learned potential PET-MAD, first guess at the structure, which DFT may not use (5 atoms): 10 s on 4 vCPUs (AMD EPYC).", "r²SCAN+rVV10 single point, 12 runs: from 7 s (5 atoms, 250 k-points, light settings) to 18 s (10 atoms, 128 k-points, spin-polarised, light settings) on 4 vCPUs (AMD EPYC), summing to 2.2 min.", "r²SCAN+rVV10 single point, 2 runs (10 atoms, 384 k-points, spin-polarised): 9 to 11 s each on 16 vCPUs (AMD EPYC).", "r²SCAN+rVV10 relaxation (5 atoms, 320 k-points, 6 steps): 15 s on 4 vCPUs (AMD EPYC).", "r²SCAN+rVV10 relaxation, 2 runs (5 atoms, 4 steps): 7 s (700 k-points) and 9 s (768 k-points) on 16 vCPUs (AMD EPYC).", "r²SCAN+rVV10 single point, 2 runs (10 atoms, 384 k-points, spin-polarised): 30 to 46 s each on 16 vCPUs (AMD EPYC).", "r²SCAN+rVV10 single point with band energies (10 atoms, 384 k-points, bands at 121 k-points, spin-polarised): 14 s on 16 vCPUs (AMD EPYC).", "Together these used 44 vCPU-minutes."]}}